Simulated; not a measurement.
{"formula": "PbSe3", "space_group": "P2_1/m", "property": "Seebeck coefficient against doping and temperature", "of": {"carriers": "electrons"}, "method": {"name": "Boltzmann equation at a constant relaxation time, on r²SCAN's bands with spin–orbit coupling and without rVV10", "program": "The DFT code and BoltzTraP2 26.3.1", "known_error": "In our tests on 18 doped crystals with gaps under 1 eV in r²SCAN, it missed 76 measured coefficients by 24 μV/K in the median, and nine in ten by under 100. Our checks add no k-points between the lines that a note describes, so a value can occasionally be off by several times what they show, above all where many bands cross near an edge, as in a supercell."}, "notes": ["Each mass is that of one parabolic band with as many electrons and the same conductivity or Seebeck coefficient. Those are of the electrons alone, and count the undoped crystal's own among them.", "The values without an axis are for grains of all orientations side by side. In so low a symmetry the axes are the conductivity's principal ones, which are found anew at each doping and temperature.", "While one sign of carrier conducts, the coefficient depends on how the relaxation time changes with energy, and not on its length. The second set of values has scattering in proportion to the density of states, which in doped crystals missed measurements by more, nearly always falling short, and sometimes had the wrong sign.", "Doping only moves the Fermi level in the static crystal's bands, which is crude at 10²¹ per cm³. Phonon drag and polarons are left out, and whether the crystal can be so doped or so heated isn't calculated.", "The remaining notes are on the crystal's structure and ground state.", "Without spin–orbit coupling, the gap in r²SCAN+rVV10 of a compound of Pb, Bi or Po can be far wider than the real one, as it is in PbTe and Bi₂Te₃."], "caution": "Some of these results are doubtful; see the notes after them.", "values": {"net_doping_per_cm3": [1e+18, 1e+19, 1e+20, 1e+21], "seebeck_coefficient_microvolt_per_K": {"300 K": [-381, -217, -81, -46], "600 K": [67, -138, -161, -84], "900 K": [94, 55, -158, -115]}, "seebeck_coefficient_with_scattering_by_density_of_states_microvolt_per_K": {"300 K": [-334, -153, -22, 12], "600 K": [-133, -178, -70, 17], "900 K": [-45, -64, -95, 3]}, "seebeck_coefficient_by_axis_microvolt_per_K": {"best conducting": {"300 K": [-407, -226, -90, -37], "600 K": [363, -276, -168, -71], "900 K": [324, 312, -214, -101]}, "second": {"300 K": [-382, -207, -70, -50], "600 K": [-223, -156, -148, -94], "900 K": [-175, -195, -189, -131]}, "third": {"300 K": [-250, -207, -68, -72], "600 K": [-100, 198, -169, -113], "900 K": [-96, -118, null, -135]}}, "conductivity_over_relaxation_time_1e18_per_ohm_m_s": {"300 K": [0.1, 0.96, 7.1, 34], "600 K": [0.9, 1.1, 5.9, 32], "900 K": [3.6, 3.5, 5.3, 28]}, "conductivity_over_relaxation_time_by_axis_1e18_per_ohm_m_s": {"best conducting": {"300 K": [0.15, 1.5, 12, 58], "600 K": [1.2, 1.5, 10, 52], "900 K": [5.5, 4.9, 8.3, 45]}, "second": {"300 K": [0.13, 1.2, 7.6, 29], "600 K": [0.88, 1.1, 6.0, 28], "900 K": [3.2, 3.5, 5.1, 27]}, "third": {"300 K": [0.032, 0.26, 1.6, 16], "600 K": [0.62, 0.68, 1.6, 14], "900 K": [2.2, 2.3, 2.7, 12]}}, "undoped_seebeck_coefficient_microvolt_per_K": {"300 K": 93, "600 K": 96, "900 K": 98}, "undoped_seebeck_coefficient_with_scattering_by_density_of_states_microvolt_per_K": {"300 K": -269, "600 K": -119, "900 K": -43}, "undoped_seebeck_coefficient_by_axis_microvolt_per_K": {"best conducting": {"300 K": 446, "600 K": 380, "900 K": 325}, "second": {"300 K": -303, "600 K": -207, "900 K": -172}, "third": {"300 K": -90, "600 K": -89, "900 K": -93}}, "undoped_conductivity_over_relaxation_time_1e18_per_ohm_m_s": {"300 K": 0.028, "600 K": 0.91, "900 K": 3.6}, "undoped_conductivity_over_relaxation_time_by_axis_1e18_per_ohm_m_s": {"best conducting": {"300 K": 0.039, "600 K": 1.3, "900 K": 5.6}, "second": {"300 K": 0.026, "600 K": 0.84, "900 K": 3.1}, "third": {"300 K": 0.02, "600 K": 0.6, "900 K": 2.1}}, "undoped_carriers_of_each_sign_per_cm3": {"300 K": 1.3e+17, "600 K": 5.7e+18, "900 K": 3e+19}, "fermi_level_above_the_conduction_band_bottom_eV": {"300 K": [-0.06, 0.01, 0.12, 0.32], "600 K": [-0.09, -0.05, 0.08, 0.3], "900 K": [-0.08, -0.07, 0.03, 0.26]}, "conductivity_mass_in_electron_masses": {"300 K": [0.28, 0.29, 0.4, 0.82], "600 K": [0.39, 0.4, 0.48, 0.89], "900 K": [0.58, 0.58, 0.63, 1.0]}, "seebeck_mass_in_electron_masses": {"300 K": [0.5, 0.52, 0.61, 1.6], "600 K": [0.64, 0.65, 0.75, 1.5], "900 K": [0.88, 0.88, 0.95, 1.4]}, "highest_power_factor_over_relaxation_time_1e10_W_per_m_K2_s": {"300 K": null, "600 K": 22, "900 K": 37}, "doping_at_that_power_factor_per_cm3": {"300 K": null, "600 K": 1e+21, "900 K": 1e+21}, "seebeck_coefficient_at_that_power_factor_microvolt_per_K": {"300 K": null, "600 K": -84, "900 K": -115}, "with_a_coefficient_of_at_least_100_microvolt_per_K": {"highest_power_factor_over_relaxation_time_1e10_W_per_m_K2_s": {"300 K": 5.3, "600 K": 20}, "doping_at_that_power_factor_per_cm3": {"300 K": 3e+19, "600 K": 5e+20}, "seebeck_coefficient_at_that_power_factor_microvolt_per_K": {"300 K": -140, "600 K": -100}}, "gap_of_these_bands_eV": 0.25}, "structure": {"cell": {"a": 6.066, "b": 4.195, "c": 9.632, "beta": 105.53}, "sites": [["Pb", "2e", 0.2191, 0.25, 0.4126], ["Se", "2e", 0.6929, 0.25, 0.3772], ["Se", "2e", 0.7371, 0.25, -0.0548], ["Se", "2e", 1.0277, 0.25, 0.8506]], "relaxed_in": "r²SCAN+rVV10", "starting_structure": "a calculated one from the Alexandria database"}, "ground_state": {"method": "r²SCAN+rVV10", "program": "dft", "energy_above_hull_meV_per_atom": 93, "magnetic_order": "none"}, "notes_on_the_results": {"notes": ["The undoped crystal's own electrons and holes change the coefficient by 10 μV/K or more up to 10¹⁸ per cm³ at 300 K, up to 10¹⁹ at 600 K and up to 10²⁰ at 900 K, and the second set's often at heavier doping and lower temperature too. Those values, of which some even have their sign reversed, hang on the gap, and on giving electrons and holes the same relaxation time. r²SCAN usually makes a gap too narrow. HSE06 gives these bands a gap of 0.39 eV.", "The bands have a gap of 0.25 eV, against a gap of 0.31 eV without spin–orbit coupling.", "Within 0.3 eV of their bottom, the conduction bands have minima at a point near k = (0.35, 0, −0.4) (2 valleys) and at a point near k = (0.5, 0.43, −0.5) (2 valleys, 0.24 eV higher). Here k is in the reciprocal axes of the conventional cell. Valleys with a barrier of under 15 meV between them count as one. Where two bands cross, the interpolation can make the crossing look like a valley.", "The sums count the calculated bands' states within 1.2 eV of the band edges, with BoltzTraP2's limit on the Fermi function's argument (fd._FD_XMAX) set to 60. For the second set, our script finds the mean squared velocity at each energy in bins of 0.005 meV, on up to eight randomly shifted k-meshes.", "BoltzTraP2 interpolated the bands from 3,961 k-points that symmetry leaves distinct, and misses further points near the edges by about 1 meV. The crystal's lattice planes lie up to 9.3 Å apart, so each k-point near a band edge was put on a line of 16 across the zone, at right angles to those planes. As a check, the sums were repeated with lines of half as many, and with a Fourier series that is smoother from one line to the next, and on a coarser mesh of the interpolated bands, each time with other random shifts. That changes the given tables of Seebeck coefficients and conductivities by 4% or less, with a coefficient's size taken as at least 86 μV/K and at most 500. Any that it changes by over 5%, or doesn't give, is null, as is an axis's coefficient wherever its conductivity is. So is any mass or power factor that rests on one, or itself changes by over 10%, or whose best doping isn't settled.", "The undoped values hang on the gap, and the coefficient above all on the assumption that electrons and holes have the same relaxation time. At 300, 600 and 900 K the two sets disagree even in its sign, so the bands alone don't settle it.", "The highest power factor is sought among the dopings of 10¹⁷ to 10²¹ per cm³ that give the coefficient the carriers' own sign, and leave the Fermi level within 0.5 eV of the gap. At 600 and 900 K it is still rising at one of those limits. At 600 K its coefficient is under 100 μV/K in size, so the carriers' own conduction of heat would leave a poor thermoelectric.", "The remaining notes are on the crystal's structure and ground state.", "The crystal's relaxation moved far from the starting structure."]}, "run_times": {"this_property": ["r²SCAN single point, 2 runs (8 atoms): 11 s (36 k-points) and 12 s (168 k-points) on 4 vCPUs.", "r²SCAN single point with band energies (8 atoms, 100 k-points, bands at 178 k-points): 11 s on 16 vCPUs (AMD EPYC).", "r²SCAN single point with band energies, 4 runs (8 atoms, 100 k-points): from 10 s (bands at 25 k-points) to 17 s (bands at 72 k-points) on 4 vCPUs (AMD EPYC), summing to 51 s.", "r²SCAN+SOC single point with band energies, 4 runs (8 atoms, 80 k-points): from 35 s (bands at 56 k-points) to 87 s (bands at 267 k-points) on 16 vCPUs (Intel Xeon), summing to 4.3 min.", "r²SCAN+SOC single point with band energies, 13 runs (8 atoms, 80 k-points): from 52 s to 2.6 min (both of those: bands at 245 k-points) on 16 vCPUs (Intel Xeon), summing to 23 min.", "BoltzTraP2, band interpolation and Boltzmann transport, 3 runs (8 atoms, 6 bands): from 2.0 min (2,849 irreducible k-points) to 4.8 min (3,961 irreducible k-points) on 16 vCPUs (AMD EPYC), summing to 12 min.", "BoltzTraP2, band interpolation and Boltzmann transport (8 atoms, 6 bands, 3,961 irreducible k-points): 2.2 min on 4 vCPUs (Intel Xeon).", "BoltzTraP2, band interpolation and search for valleys (8 atoms, 6 bands, 786 irreducible k-points): 24 s on 4 vCPUs (AMD EPYC).", "Together these used 11 vCPU-hours."]}}